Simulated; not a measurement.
{"material": "amorphous Sn₇₀Ga₃₀ oxide", "family": "amorphous oxide semiconductors", "design": {"base": "Sn", "second": "Ga", "second_percent": 30, "third": null, "third_percent": 0, "fourth": null, "fourth_percent": 0}, "nominal_atomic_percent": {"Ga": 10.53, "O": 64.91, "Sn": 24.56}, "method": "The learned potential PET-MAD-S 1.6 cooled 6 melts of about 98 atoms (starting temperature 3200 to 3700 K) at 71 to 82 K/ps, with its pressure corrected to DFT's, to 45% of their starting temperature, and then to 300 K in a few ps. r²SCAN+rVV10 then relaxed each glass's atoms and volume at 0 K. Springs kept the hot anions from pairing. So fast a quench leaves more disorder than a real glass has, and the composition may really crystallise or unmix. VASP then calculated the cells in r²SCAN+rVV10 at one k-point, without spin. A cell counts as relaxed if no force is over 0.15 eV/Å. A learned potential proposes how the ions follow a strain or a field, and directions in which it slides are pinned. That can leave one cell's modulus a fifth too high. The moduli are Voigt's averages, an upper bound. Neighbours are counted within 1.32 times the cation's usual distance to its three nearest anions, and their means are over the cations. The mean bond length averages each kind of bond's median. The formation energy is from the elements' crystals and molecules, whose runs had their own cutoff and k-meshes, with no correction. The electrons' responses are plain r²SCAN's. ε∞ is from our DFT code, by perturbation theory on a 3×3×3 mesh, with the cells as VASP had relaxed them. The ions' part of κ is VASP's, with Born charges from a finite field at one k-point. The spectrum is VASP's, of independent electrons on a 3×3×3 mesh, with the empty bands raised by HSE06's shift. Tauc's line is fitted where α is 30,000 to 200,000 per cm, and no gap is given where it ends well below the cells' lowest transitions. The index is at 633 nm, from our DFT code's ε∞, with that spectrum's dispersion.", "check_against_measurements": {"summary": "Against measurements on dense films and bulk glasses of oxides and oxynitrides, this method's mean error, and its root-mean-square error in a change, were: density 1% low and 5% (45 cases); Young's modulus 18% low and 21% (29 cases); index 1% high and 3% (34 cases); dielectric constant κ 3% low and 37% (76 cases); Tauc gap 13% low and 23% (31 cases, and 1 with no value). Over amorphous materials of all sorts, they were 1% high and 2% for 50 bond lengths, and 1% high and 13% for 53 coordination numbers. No formation energy or thermal conductivity was compared. Those cases had ε∞ from VASP's finite field at one k-point, so the index and κ with our DFT code's ε∞ haven't been compared with measurements.", "properties": {"density": {"bar": "met", "least_change_taken_as_resolved": "12%"}, "Young's modulus": {"bar": "missed, with an error in a change of 21% (23% among films), against a bar of 11% and 64% for predicting no change", "least_change_taken_as_resolved": "26%"}, "refractive index": {"bar": "missed, with an error in a change of 4.1% among films, against a bar of 3.5% and 19% for predicting no change", "least_change_taken_as_resolved": "7%"}, "dielectric constant κ": {"bar": "missed, with an error in a change of 37% (45% among films), against a bar of 15% and 90% for predicting no change", "least_change_taken_as_resolved": "57%"}, "mean bond length": {"bar": "missed, with an error in a change of 2.7% among films, against a bar of 2% and 22% for predicting no change", "least_change_taken_as_resolved": "4%"}, "mean coordination number": {"bar": "missed, with an error in a change of 13% (15% among films), against a bar of 10% and 69% for predicting no change", "least_change_taken_as_resolved": "17%"}}}, "density_g_per_cm3": {"mean": 6.225, "standard_error": 0.041, "cells": 6}, "youngs_modulus_gpa": {"mean": 119.122, "standard_error": 3.07, "cells": 6}, "refractive_index": {"mean": 2.072, "standard_error": 0.011, "cells": 4}, "static_dielectric_constant": {"mean": 14.363, "standard_error": 1.079, "cells": 4}, "mean_coordination": {"mean": 5.522, "standard_error": 0.017, "cells": 6}, "mean_bond_length_angstrom": {"mean": 2.024, "standard_error": 0.001, "cells": 6}, "formation_energy_ev_per_atom": {"mean": -1.798, "standard_error": 0.002, "cells": 6}, "reuss_lower_bound_on_youngs_modulus_gpa": 91.794, "neighbours": {"Ga": {"O": {"number": 4.726, "median_distance_angstrom": 1.906}}, "O": {"Ga": {"number": 0.765, "median_distance_angstrom": 1.906}, "Sn": {"number": 2.219, "median_distance_angstrom": 2.065}}, "Sn": {"O": {"number": 5.862, "median_distance_angstrom": 2.065}}}, "notes_on_the_results": {"remarks": ["HSE06's highest filled and lowest empty levels at Γ, which may be a defect's, lie 2.30, 2.53, 2.61, 2.61 eV apart in the cells. It puts the six levels on each side of the gap 1.14 eV further apart, on average, than r²SCAN does.", "No Tauc gap is given, since the fitted line ends below the cells' lowest transitions.", "The cells' own indices are 2.051, 2.066, 2.101, 2.068, and those cells' mean density is 6.189 g/cm³."]}, "run_times": ["r²SCAN response to a field in our DFT code, 4 runs (97 atoms): 25 to 31 s each on one H100."]}